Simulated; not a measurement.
{"title": "Diffusion of Ga through RhSi, by Si vacancies", "series": ["Ga in silicides, on a non-metal's site", "Guests in RhSi, on the Si site"], "method": "Plane-wave PAW DFT in our DFT code, in a neutral periodic cell of the ideal crystal, of fixed size, at 0 K, with no zero-point energy or spin–orbit coupling. The learned potential PET-OMat-S 1.0 proposed starting structures, and gives none of the values. r²SCAN relaxed them with quicker settings: a 2×2×2 k-mesh, a smearing of 0.2 eV, coarser grids, larger cores for a host's late metals, and plane waves that fade out around 390 eV. r²SCAN's energies are single points at those structures, on a 6×6×5 mesh (interpolated from a coarser one) with that cutoff at 450 eV and a search for lower electronic and magnetic states, and are extrapolated from a smearing of 0.1 eV to none. PBEsol, RPBE and optB86b-vdW gave single points on the coarse mesh, with spin only where r²SCAN has moments and with those structures stretched to each one's own lattice, and take r²SCAN's correction for the mesh.", "search": "The potential found 24 forms and tried 87 paths between them. r²SCAN then made 19 relaxations, screened the saddles that could matter by single points, and made 6 climbing-image elastic bands, from bent starts. No saddle's vibrations were calculated. The search allows one vacancy, within 4.9 Å of the guest, and at most one host atom on a wrong site, so it leaves out clusters of vacancies. This is diffusion through the perfect lattice, while in a real film grain boundaries are often much faster.", "definitions": "The migration barrier is the highest saddle of the lowest path found on which the guest can travel without end, over the defect's lowest form. The pair has to travel as a whole, so the vacancy must also get round the guest, or leave it and come back. A binding energy is positive where the two attract. The activation energies are the highest saddle over the lone guest on its site, with and without the cost of making the vacancy, and hold at low temperature while few guests are paired. But where a vacancy costs less than the binding energy, most guests on these sites are paired in equilibrium, so the one with equilibrium vacancies counts from the pair, and equals the migration barrier. Clusters aren't allowed for. A guest that prefers another sort of site has to pay that difference too. A removed host atom goes to a reservoir at either of two limits. Each is where the host meets that pure element (face-centred cubic Rh; diamond-cubic Si) or, if that comes first, where the other element's vacancies cost nothing. Each method has its own limits, which are named as in r²SCAN. These are outer bounds, which ignore antisites, the host's other compounds and any that the guest would form. A relaxation volume is by how much the defect would swell the crystal at a fixed shape (which the bulk modulus also assumes), and directions are on the conventional cell's three axes.", "known_errors": "Against measurements, the main method's activation energies with equilibrium vacancies, taken at a pure element's chemical potential or midway between the two and not at these records' narrower limits, were 51% off on average (2.25 eV, and at worst 101% too high, for Mo in MoSi₂) for 10 cases in TiC, ZrC, NbC, NiAl, MoSi₂, TiSi₂, CoSi₂ and TiN, and 9 were too high. That misses our mark for the values. The other functionals erred alike. The cell's size and the search's limits explain a part. The rest, which wasn't tested, is probably that real samples are off stoichiometry, and diffuse by clusters of defects or along boundaries. So diffusion in a real film may be many decades faster. The barrier wasn't checked apart from the other terms. In tests, a final mesh 1.6 times as dense moved 9 barriers by 0.01 eV on average (0.4% of their size, and 0.03 eV at most), and 21 vacancies' formation energies by 0.03 eV on average (1.4% of their size, and 0.13 eV at most). Cells of twice the size moved 14 barriers by 0.09 eV on average (3.0% of their size, and 0.39 eV at most), and 12 vacancies' formation energies by 0.07 eV on average (2.3% of their size, and 0.29 eV at most). VASP in our DFT code's place moved 7 barriers by 0.01 eV on average (0.3% of their size, and 0.02 eV at most), and 4 vacancies' formation energies by 0.01 eV on average (0.3% of their size, and 0.02 eV at most). The search can miss a lower path or form. Of 53 routes that a test searched again, twice as hard and with other potentials, 4 ended with a saddle or a resting form over 0.1 eV lower, and 2 with one that much higher, by up to 23% of the barrier. Binding energies are less sure in proportion. The denser mesh moved 7 of them by 0.03 eV on average (9% of their size, and 0.06 eV at most), and the larger cells moved 10 by 0.04 eV (10%, and 0.14 eV at most).", "host": {"name": "RhSi", "structure": "MnP type", "space_group": "Pnma (62)", "r²SCAN lattice constants, Å": [5.545, 3.092, 6.376], "r²SCAN bulk modulus, GPa": 218, "supercell": "96 sites, at least 11.26 Å from their images", "formation energy, eV per atom": {"r²SCAN": -0.85, "PBEsol": -0.88, "RPBE": -0.79, "optB86b-vdW": -0.78}, "r²SCAN mean Bader charges, e": {"Rh": -0.81, "Si": 0.81}, "r²SCAN chemical potentials, in eV from the pure elements'": {"Rh-rich": {"Rh": 0.0, "Si": -1.69}, "Si-rich": {"Rh": -1.69, "Si": 0.0}}}, "values": {"migration barrier, eV": {"r²SCAN": 0.92, "PBEsol": 0.91, "RPBE": 0.87, "optB86b-vdW": 0.9}, "vacancy's formation energy, eV": {"against pure Si": {"r²SCAN": 3.07, "PBEsol": 3.29, "RPBE": 2.79, "optB86b-vdW": 3.06}, "Rh-rich": {"r²SCAN": 1.38, "PBEsol": 1.52, "RPBE": 1.21, "optB86b-vdW": 1.49}, "Si-rich": {"r²SCAN": 3.07, "PBEsol": 3.29, "RPBE": 2.79, "optB86b-vdW": 3.06}}, "activation energy with equilibrium vacancies, eV": {"Rh-rich": {"r²SCAN": 2.18, "PBEsol": 2.36, "RPBE": 1.97, "optB86b-vdW": 2.29}, "Si-rich": {"r²SCAN": 3.87, "PBEsol": 4.13, "RPBE": 3.55, "optB86b-vdW": 3.86}}, "binding energy of the lowest pair, eV": {"r²SCAN": 0.11, "PBEsol": 0.07, "RPBE": 0.11, "optB86b-vdW": 0.09}, "activation energy at a fixed concentration of vacancies, eV": {"r²SCAN": 0.8, "PBEsol": 0.84, "RPBE": 0.76, "optB86b-vdW": 0.8}, "r²SCAN binding energy of a pair 4.8 Å apart, eV": 0.02, "the path's highest hop that moves the guest": {"in which": "the guest moves 2.43 Å", "its top over the lowest pair, eV": {"r²SCAN": 0.88, "PBEsol": 0.86, "RPBE": 0.76, "optB86b-vdW": 0.84}}, "directions": "That barrier is for travel along [0 1 0] or any equivalent. A vacancy that goes further than 4.9 Å from the guest wasn't tried, and might open more directions at that barrier.", "migration barrier in all three dimensions (an upper bound), eV": {"r²SCAN": 1.87, "PBEsol": 1.99, "RPBE": 1.77, "optB86b-vdW": 1.86}, "agreement": "r²SCAN, PBEsol, RPBE and optB86b-vdW put the migration barrier from 0.87 to 0.92 eV, a spread of 5% of r²SCAN's value."}, "rates": {"about": "Each is log₁₀ of a rate in s⁻¹, as ν exp(−E/kT) with that functional's energy. ν is 8 THz, the frequency in a sine-shaped well of the limiting hop's r²SCAN height, length and mass. That leaves out the entropy and the number of equivalent hops, which can add two or more decades, and an error of 0.1 eV is 0.75 decades at 400 °C.", "one pair's passages over the highest saddle": {"100 °C": {"r²SCAN": 0.5, "PBEsol": 0.6, "RPBE": 1.1, "optB86b-vdW": 0.8}, "400 °C": {"r²SCAN": 6.0, "PBEsol": 6.1, "RPBE": 6.4, "optB86b-vdW": 6.2}, "800 °C": {"r²SCAN": 8.6, "PBEsol": 8.6, "RPBE": 8.8, "optB86b-vdW": 8.7}}}, "the lowest form, in r²SCAN": {"form": "The guest is on a site of Si, 0.14 Å from its centre. Empty site: Si (2.5 Å from the guest).", "guest's nearest atoms' distances, Å": {"Rh": [2.48, 2.5, 2.51, 2.53, 2.56, 2.67], "Si": [2.62, 2.86, 3.16]}, "guest's Bader charge, e": 0.56, "guest's Bader volume, Å³": 12.5, "guest's moment, μB": 0.0, "relaxation volume, Å³": -1.4, "atoms around the guest (x y z from it, Å)": "Rh 1.87 0.12 -1.63; Rh -0.98 -1.48 1.75; Rh -0.94 0.14 -2.32; Rh -1.03 1.64 1.63; Rh 1.81 -1.48 1.04; Si -2.00 1.56 -0.66; Rh 1.78 1.70 1.02; Si 0.01 -2.86 0.04; Si 0.04 3.15 0.07"}, "the highest saddle, in r²SCAN": {"on a hop in which": "an atom of Si moves 1.56 Å", "that atom's nearest atoms' distances, Å": {"Rh": [2.28, 2.34, 2.39, 2.41, 2.86], "Ga": [2.38], "Si": [2.94]}, "guest's nearest atoms' distances, Å": {"Si": [2.38, 2.91, 3.08], "Rh": [2.4, 2.47, 2.51, 2.54, 2.58, 2.61]}, "guest's Bader charge, e": 0.52, "guest's Bader volume, Å³": 11.8, "guest's moment, μB": 0.0, "relaxation volume, Å³": 0.5, "atoms around the guest (x y z from it, Å)": "Si -2.29 0.62 -0.27; Rh 1.70 0.09 -1.70; Rh 1.63 -1.56 1.00; Rh -1.18 -1.46 1.67; Rh 1.61 1.70 0.99; Rh -1.15 0.09 -2.31; Rh -1.21 1.62 1.65; Si -0.18 -2.91 -0.01; Si -0.18 3.08 -0.01"}, "path": {"about": "Energies here are r²SCAN's with the quicker settings, over form A, which is the lowest with the final ones. These hops can be repeated without end, and each round advances the guest by 1.55 Å along [0 1 0] on average.", "forms": {"A": {"energy, eV": 0.0, "form": "The guest is on a site of Si, 0.14 Å from its centre. Empty site: Si (2.5 Å from the guest)."}, "B": {"energy, eV": 0.75, "form": "The guest is on a site of Si, 0.19 Å from its centre. Empty or shared sites: Si (2.8 Å from the guest), Si (2.8 Å from the guest). An atom of Si (2.4 Å from the guest) lies off the sites, 2.3 Å from an atom of Rh."}}, "hops": [{"from": "A", "to": "B", "in which": "an atom of Si moves 1.56 Å", "top, eV": 0.91}, {"from": "B", "to": "A", "in which": "an atom of Si moves 1.56 Å", "top, eV": 0.91}, {"from": "A", "to": "A", "in which": "the guest moves 2.43 Å", "top, eV": 0.87}]}, "run_times": ["r²SCAN relaxation of the perfect supercell, in our DFT code (96 atoms): 36 s on 16 vCPUs (AMD EPYC).", "r²SCAN single points at the full cutoff, on the fine mesh with a search for lower electronic states, and on the coarse mesh, in our DFT code, 12 runs (95 to 96 atoms): 32 to 77 s each on one H100.", "single points in PBEsol, RPBE, optB86b-vdW, in our DFT code, 4 runs (95 to 96 atoms): 8 to 32 s each on one H100.", "relaxations of a reference crystal or molecule in each functional, in our DFT code, 8 runs (1 to 8 atoms): 6 to 183 s each on 8 vCPUs (AMD EPYC).", "a search for forms and paths with the learned potential PET-OMat-S 1.0, which only proposes structures (95 atoms): 754 s on 8 vCPUs (AMD EPYC).", "a stretch of the search for the lowest path, which is many r²SCAN relaxations and elastic bands, in our DFT code (95 atoms): 167 s on one H100.", "a search for single sites' forms with the learned potential PET-OMat-S 1.0, which only proposes structures, 2 runs (95 to 96 atoms): 65 to 235 s each on 4 vCPUs (AMD EPYC).", "r²SCAN relaxations of one site, in our DFT code, 2 runs (95 to 96 atoms): 58 to 111 s each on 8 vCPUs (AMD EPYC, AMD EPYC 9755)."]}